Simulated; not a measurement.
{"formula": "SrGeWO6", "space_group": "P312", "property": "Seebeck coefficient against doping and temperature", "of": {"carriers": "electrons"}, "method": {"name": "Boltzmann equation at a constant relaxation time, on HSE06's bands with spin–orbit coupling, as our own script fitted them to its levels and r²SCAN's", "program": "The DFT code and BoltzTraP2 26.3.1", "known_error": "In our only tests with gaps over 1 eV in r²SCAN, on three oxides and TiCoSb, whose gaps reach 2.2 eV, it fell short of all 14 measured coefficients, typically by a third."}, "notes": ["BoltzTraP2 interpolated the bands from 104 k-points that symmetry leaves distinct, and misses further points near the edges by about 3 meV.", "Each mass is that of one parabolic band with as many electrons and the same conductivity or Seebeck coefficient.", "The values without an axis are for grains of all orientations side by side.", "While one sign of carrier conducts, the coefficient depends on how the relaxation time changes with energy, and not on its length. The second set of values has scattering in proportion to the density of states, which in doped crystals missed measurements by more, nearly always falling short, and sometimes had the wrong sign.", "The highest power factor is sought among the dopings of 10¹⁷ to 10²¹ per cm³ that give the coefficient the carriers' own sign, and leave the Fermi level within 0.5 eV of the gap.", "Doping only moves the Fermi level in the static crystal's bands, which is crude at 10²¹ per cm³. Phonon drag and polarons are left out, and whether the crystal can be so doped or so heated isn't calculated.", "The remaining notes are on the crystal's structure and ground state.", "In a wide-gap oxide of Ti, V, Nb, Ta, Mo or W, the gap in r²SCAN is typically 0 to 15% below the measured edge of absorption, by our tests."], "structure": {"cell": {"a": 5.102, "c": 5.355}, "sites": [["Sr", "1a", 0, 0, 0], ["Ge", "1d", "1/3", "2/3", 0.5], ["W", "1f", "2/3", "1/3", 0.5], ["O", "6l", 0.0035, 0.3885, 0.6994]], "relaxed_in": "r²SCAN", "starting_structure": "a calculated one from the Open Quantum Materials Database"}, "values": {"net_doping_per_cm3": [1e+18, 1e+19, 1e+20, 1e+21], "seebeck_coefficient_microvolt_per_K": {"300 K": [-506, -310, -137, -34], "600 K": [-604, -406, -217, -65], "900 K": [-656, -458, -264, -91]}, "seebeck_coefficient_with_scattering_by_density_of_states_microvolt_per_K": {"300 K": [-448, -254, -87, -21], "600 K": [-541, -344, -159, -39], "900 K": [-597, -400, -209, -55]}, "seebeck_coefficient_by_axis_microvolt_per_K": {"a": {"300 K": [-507, -312, -138, -35], "600 K": [-606, -409, -220, -66], "900 K": [-659, -461, -266, -92]}, "c": {"300 K": [-490, -294, -114, -7], "600 K": [-565, -367, -174, -25], "900 K": [-608, -410, -215, -51]}}, "conductivity_over_relaxation_time_1e18_per_ohm_m_s": {"300 K": [0.032, 0.32, 3.1, 23], "600 K": [0.029, 0.29, 2.8, 22], "900 K": [0.026, 0.26, 2.6, 21]}, "conductivity_over_relaxation_time_by_axis_1e18_per_ohm_m_s": {"a": {"300 K": [0.045, 0.44, 4.3, 34], "600 K": [0.041, 0.41, 4.0, 32], "900 K": [0.037, 0.37, 3.7, 30]}, "c": {"300 K": [0.0071, 0.07, 0.61, 1.8], "600 K": [0.0052, 0.051, 0.46, 1.8], "900 K": [0.0038, 0.038, 0.34, 1.7]}}, "fermi_level_above_the_conduction_band_bottom_eV": {"300 K": [-0.09, -0.02, 0.06, 0.27], "600 K": [-0.23, -0.11, 0.02, 0.26], "900 K": [-0.4, -0.22, -0.03, 0.24]}, "conductivity_mass_in_electron_masses": {"300 K": [0.88, 0.88, 0.92, 1.2], "600 K": [0.97, 0.97, 1.0, 1.3], "900 K": [1.1, 1.1, 1.1, 1.4]}, "seebeck_mass_in_electron_masses": {"300 K": [1.1, 1.1, 1.2, 1.1], "600 K": [1.2, 1.2, 1.2, 1.1], "900 K": [1.2, 1.2, 1.2, 1.1]}, "highest_power_factor_over_relaxation_time_1e10_W_per_m_K2_s": {"300 K": 5.8, "600 K": 15, "900 K": 23}, "doping_at_that_power_factor_per_cm3": {"300 K": 1e+20, "600 K": 3e+20, "900 K": 4e+20}, "seebeck_coefficient_at_that_power_factor_microvolt_per_K": {"300 K": -119, "600 K": -148, "900 K": -164}, "gap_of_these_bands_eV": 4.02}, "ground_state": {"method": "r²SCAN", "program": "dft", "energy_above_hull_meV_per_atom": 90, "magnetic_order": "none"}, "notes_on_the_results": {"notes": ["The bands are r²SCAN's, corrected by a fit to HSE06's own levels at 44 k-points. Near the edges the fit misses a point that is left out of it by about 4 meV, on average.", "The bands have a gap of 4.02 eV, against a gap of 2.98 eV in r²SCAN with spin–orbit coupling.", "Within 0.3 eV of their bottom, the conduction bands have minima at Γ (one valley)."]}, "run_times": {"this_property": ["r²SCAN+SOC single point with band energies, 2 runs (9 atoms, 81 k-points): 13 s (bands at 55 k-points) and 22 s (bands at 76 k-points) on 16 vCPUs (Intel Xeon).", "r²SCAN+SOC single point with band energies, 4 runs (9 atoms, 81 k-points): from 18 s (bands at 4 k-points) to 42 s (bands at 13 k-points) on 4 vCPUs (Intel Xeon), summing to 1.7 min.", "Gaussian-process model of a hybrid's correction to the bands, 3 runs: 2 to 4 s each on 4 vCPUs (Intel Xeon), summing to 8 s.", "HSE06+SOC single point with band energies, 2 runs (9 atoms, 4×4×4 k-mesh, light settings): 3.2 min (bands at 13 k-points) and 3.5 min (bands at 18 k-points) on 16 vCPUs (Intel Xeon).", "BoltzTraP2, band interpolation and Boltzmann transport (9 atoms, 18 bands, 104 irreducible k-points): 19 s on 4 vCPUs (Intel Xeon).", "BoltzTraP2, band interpolation and search for valleys (9 atoms, 18 bands, 104 irreducible k-points): 6 s on 4 vCPUs (Intel Xeon).", "Together these used 2.1 vCPU-hours."]}}